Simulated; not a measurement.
{"formula": "MgNH", "space_group": "P6/m", "property": "point defect", "of": {"defect": "interstitial H"}, "method": {"name": "HSE06 supercell at one k-point, with the atoms held where r²SCAN left them after a search in PBEsol, and corrected for its size", "program": "VASP 6.6.1, with our DFT code for the band gap and the permittivities, and pydefect 0.10.1 for the correction", "known_error": "Hydrogen's levels were 0.09 eV from measured ones on average in eight semiconductors, though in wide gaps it came out deep where a shallow state is also seen."}, "notes": ["Charges from +1 to −1 were calculated, in a supercell of 108 atoms whose images lie 11.0 Å apart. There, at one mean-value k-point, away from Γ, VASP relaxed eleven defect structures with PBEsol, and then, with r²SCAN, the best at each charge that the defect held. A relaxation stops, often at its first step in the second functional, once it is predicted to gain under 4 meV more in the first or 8 meV in the second, and that gain is counted. One that runs out of steps may have up to 50 meV left. The size correction (after Kumagai and Oba) uses a static permittivity of 5.3 to 7.4 by axis.", "Only its likeliest places were calculated, so a lower one may have been missed. Only the nearest neighbours are listed, so longer bonds may be left out.", "The remaining notes are on the crystal's structure and ground state.", "A real form can lie above another if it is made at high pressure or temperature. DFT can also misrank two forms, as r²SCAN puts rutile above anatase, and hcp Co above bcc.", "The gap in r²SCAN is typically 20 to 30% too narrow, by our tests."], "caution": "Some of these results are doubtful; see the notes after them.", "values": {"host_band_gap_eV": 3.51, "stable_charges": [1, -1], "transition_levels": [{"charges": "+1/-1", "above_valence_band_eV": 2.92, "below_conduction_band_eV": 0.59}]}, "structure": {"cell": {"a": 11.551, "c": 3.683}, "sites": [["Mg", "6j", 0.0709, 0.4269, 0], ["Mg", "6k", 0.1342, 0.7181, 0.5], ["N", "6j", 0.1376, 0.632, 0], ["N", "6k", 0.0756, 0.3459, 0.5], ["H", "6j", 0.2377, 0.6649, 0], ["H", "6k", 0.0571, 0.2493, 0.5]], "relaxed_in": "r²SCAN", "starting_structure": "a measured one from the Crystallography Open Database"}, "ground_state": {"method": "r²SCAN", "program": "our DFT code", "energy_above_hull_meV_per_atom": 6, "magnetic_order": "none"}, "notes_on_the_results": {"notes": ["VASP then ran HSE06 on three of the defect's structures and on the perfect cell, with the atoms held. Those are the states that were stable in r²SCAN or might become so, and the hybrid hasn't tested any other charge. The valence-band top is the perfect cell's highest level, moved by r²SCAN's step from its k-point to the true top, and the gap of 3.5 eV is HSE06's by our DFT code.", "As the Fermi level rises through the gap, the defect's charge goes from +1 to −1. (+1/−1) lies 2.92 eV above the valence-band top and 0.59 eV below the conduction-band bottom. It takes more than one electron at once (negative U), and there the charge 0 lies 0.47 eV higher by a hydrogen-like estimate.", "Counting from the valence-band top, the study from r²SCAN's energies, in the same gap, has (+1/−1) at 2.85 eV.", "At a charge of +1, it has 1 N at 1.03 Å. At a charge of −1, it has 6 H at 1.96 to 2.05 Å and 3 Mg at 2.37 to 2.56 Å.", "HSE06 often makes so wide a gap too narrow, by a few tenths of an eV or, in the widest, by over 2 eV, so levels may lie further from one edge or both than is given, and one just inside the true gap may be missed.", "The remaining notes are on the crystal's structure and ground state.", "The crystal lies 6 meV per atom above another structure of this formula, one from our own calculations in space group Pnma."]}, "run_times": {"this_property": ["Our DFT code, r²SCAN single point (36 atoms, 24 k-points): 11 s on 4 vCPUs (Intel Xeon).", "Our DFT code, HSE06 single point with band energies (36 atoms, 24 k-points, bands at 4 k-points): 2.4 min on 16 vCPUs (Intel Xeon).", "Our DFT code, r²SCAN single point with band energies (36 atoms, 72 k-points, bands at 4 k-points): 7 s on 16 vCPUs (AMD EPYC).", "Our DFT code, r²SCAN DFPT Γ-point phonons, permittivity and Born charges with their ground state (36 atoms, 72 k-points, further k-points of its own for the field's response): 1.7 min on 16 vCPUs (AMD EPYC).", "pydefect, finite-size charge corrections, 15 runs: 2 to 3 s each on 4 vCPUs (AMD EPYC), summing to 39 s.", "Its runs, timed or not, include those on the perfect crystal, and the semilocal search for the defect's structures."]}}